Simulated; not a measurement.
{"property": "XPS core-level shifts at a defect", "host": "zinc-blende InP", "formula": "InP", "space_group": "F-43m", "defect": "Ag on a site of In", "symbol": "Ag_In(-2)", "charge": -2, "series": ["Core-level shifts of the host's atoms around a guest on a site of In in zinc-blende InP"], "method": "Every value is calculated by DFT, and not measured, in the plane-wave PAW program VASP 6.6.1. The cell has 216 sites, on a lattice from r²SCAN in our DFT code, with one mean-value k-point, a cutoff of 320 eV and the PAW files Ag, In and P_GW. The In that gets a hole has In_d instead, whose d shell is in the valence, both with the hole and without, but not in the relaxation or the table of atoms. The start is the lowest state of this charge in an earlier search of many sites, shapes and spins, in r²SCAN and HSE06. Its relaxation is in the meta-GGA r²SCAN, as a closed shell. That state's bonds, charges and core levels are used to choose at most three atoms, within 5.5 Å of the defect. On that structure, r²SCAN, the screened hybrid HSE06 and the GGA PBEsol give each one's binding energy as the difference of two total energies (ΔSCF), without and with a whole core hole. Its electron leaves the cell, the valence electrons relax, and the atoms and the other core electrons are held. The hole has no spin, and there is no spin–orbit coupling. Such an energy holds a constant of the PAW file, so only its shift is given, from a reference in the same supercell. Our own code aligns each cell with the perfect one by its far atoms' core levels, and takes out the potential of a charged defect's images, as Kumagai and Oba's point charges (Phys. Rev. B 89, 195205) in the crystal's calculated static permittivity. Bader charges are from critic2, with the smooth valence density summed in the whole density's basins, so they can differ from all-electron ones. The warm-ups start from neutral atoms' density, which in a charged cell draws a harmless warning from VASP's mixer (BRMIX).", "definitions": "A positive shift is to a higher binding energy. It's that between two peaks of one sample, with one Fermi level, in the limit of few defects. A defect that moves the Fermi level also moves all the peaks together, which isn't counted. A charged defect's own potential is counted, with no screening by free carriers or by a nearby defect of the other sign. The initial-state part is from the Kohn–Sham core level in the ground state, and the screening part is the rest, which is negative where the electrons screen the hole better than at the reference. The final state is the one that an SCF with a closed shell reached, and there are no satellites, widths or intensities. Few atoms lie beside a dilute defect, so a shift doesn't show that its peak could be seen. A small v is a vacancy.", "lab_check": "This method missed its lab check, whose mark was a mean miss of 25%. On 36 shifts of a host's atom with one or two known bonds changed, r²SCAN's mean miss was 0.63 eV, or 56% of the measured shifts' mean size (59% in HSE06 and 52% in PBEsol). Of the 34 that were measured at 0.3 eV or more, it gave 33 the right sign and 1 almost no shift, but it gave the smaller shift of Si–H in silicon the wrong sign. All are lines of O, C, Si, Ge or As, so no metal's line was checked, and none was measured at a lone defect in a bulk crystal. They are of the same bond at a surface, at an interface or in a film, where its strain, screening and charge differ. Our shift was too large in 13 of the 14 where our defect was charged (mostly O–H), and too small in 15 of the 22 where it was neutral. On 6 shifts between two forms of a guest, mostly in heavily doped or implanted samples, r²SCAN's mean miss was 2.55 eV (89%), with every sign right. Most of that miss is from two shifts in SiO₂ between forms of opposite charge, which it made about 2.5 times too large.", "known_error": "In our tests in r²SCAN, a cell about twice as large moved 35 shifts at 16 charged defects by a mean 0.02 eV (1.5% of their mean size) and at most 0.08, and 12 shifts at 6 neutral ones by a mean 0.04 eV (6%) and at most 0.15, at a deep defect in silicon. A cutoff of 600 eV with harder PAW files for the light elements moved 20 shifts by a mean 0.01 eV (0.7%). Like atoms' core levels in the perfect cells differ by up to 0.04 eV, and mostly by under 0.01, so a shift of under 0.1 eV means little. Searching 47 defects again, with three times the random moves, found a state that was over 0.1 eV lower at 5 of their 154 stable charges (3%), all in oxides.", "notes": ["Ag's own line isn't given, as this defect is the reference for Ag's other forms in this crystal.", "With one k-point, atoms that should be alike beside a deep defect in silicon can differ in their places and shifts, and the most shifted of them is the one given. This host's narrow gap probably gives it the same error.", "In our tests on a few gas molecules, the frozen core of this PAW file for P made P 2p shifts about 8% larger than all-electron ΔSCF's in PySCF."], "lines": [{"line": "P 2p", "atom": "P5", "which": "the P whose bonds the defect changes most, or one of several such, which is on or near a site of its own, 2.5 Å from the nearest part of the defect", "neighbours_in_r²SCAN": "1 Ag at 2.47 Å and 3 In at 2.52 Å", "Bader_charge_in_r²SCAN_e": -0.72, "against": "the line of P in the perfect crystal", "shift_eV": {"r²SCAN": -0.84, "HSE06": -0.89, "PBEsol": -0.76}, "agreement_between_methods": "The three methods agree on the sign. They span 0.13 eV, or 16% of their mean size.", "parts_in_r²SCAN_eV": {"initial_state": -0.85, "screening": 0.01}, "alignment_and_images_included_in_r²SCAN_eV": -0.35, "reference_sites_in_r²SCAN": [{"neighbours": "4 In at 2.56 Å", "Bader_charge_e": -0.82}]}, {"line": "In 3d", "atom": "In17", "which": "of the In at and around the defect, the one with the largest initial-state shift, which is on or near a site of its own, 4.1 Å from the nearest part of the defect", "neighbours_in_r²SCAN": "4 P at 2.52 to 2.58 Å", "Bader_charge_in_r²SCAN_e": 0.81, "against": "the line of In in the perfect crystal", "shift_eV": {"r²SCAN": -0.59, "HSE06": -0.61, "PBEsol": -0.56}, "agreement_between_methods": "The three methods agree on the sign. They span 0.05 eV, or 9% of their mean size.", "parts_in_r²SCAN_eV": {"initial_state": -0.58, "screening": -0.01}, "alignment_and_images_included_in_r²SCAN_eV": -0.34, "reference_sites_in_r²SCAN": [{"neighbours": "4 P at 2.56 Å", "Bader_charge_e": 0.82}]}], "structure_in_r²SCAN": {"shape": "One Ag lies on a 4-fold site of In, with 4 P at 2.46 to 2.47 Å.", "largest_force_eV_per_Å": 0.03, "triplet_above_the_closed_shell_at_this_structure_and_k_point_eV": 1.41, "nearest_and_most_shifted_atoms": {"columns": "atom, x, y and z (Å from the defect's middle), Bader charge (e), and initial-state shift (eV; In 3d and P 2p) from its own site in the perfect crystal, or for one of the defect's own atoms from its reference. The initial-state shifts of In are rough here, with the d shell frozen, which has moved them by up to 0.6 eV, or more than their size", "rows": ["Ag1 0.000 0.000 0.000 +0.12 –", "P2 -1.423 1.421 -1.423 -0.71 -0.83", "P3 1.423 1.425 1.423 -0.72 -0.85", "P4 1.423 -1.426 -1.426 -0.72 -0.85", "P5 -1.428 -1.426 1.425 -0.72 -0.85", "In6 2.914 0.054 2.913 +0.81 -0.58", "In7 -2.916 2.911 -0.052 +0.81 -0.58", "In8 -0.053 2.913 -2.914 +0.81 -0.58", "In9 2.913 -2.917 -0.054 +0.81 -0.58", "In10 0.054 2.915 2.915 +0.81 -0.58", "In11 -2.916 0.050 -2.915 +0.81 -0.58", "In12 -0.054 -2.915 2.917 +0.81 -0.58", "In13 2.917 2.915 0.053 +0.81 -0.58", "In14 2.916 -0.057 -2.916 +0.81 -0.58", "In15 -2.915 -0.055 2.920 +0.81 -0.58", "In16 0.054 -2.920 -2.916 +0.81 -0.58", "In17 -2.918 -2.920 0.055 +0.81 -0.58"]}, "primitive_cell_Å": ["2.9534 -2.9534 0.0000", "-2.9534 0.0000 -2.9533", "2.9534 2.9534 0.0000"], "supercell_matrix": [[-3, -6, -3], [-3, 0, 3], [-3, 0, -3]], "nearest_image_Å": 17.7}, "run_times": ["r²SCAN relaxation in VASP, with core levels and a triplet's single point (216 atoms): 1,104 s on 16 vCPUs (Intel Xeon).", "r²SCAN relaxation of the perfect cell in VASP, with core levels (216 atoms): 286 s on 16 vCPUs (Intel Xeon).", "r²SCAN single point in VASP, and its Bader charges in critic2, 2 runs (216 atoms): 429 to 446 s each on 16 vCPUs (AMD EPYC, Intel Xeon).", "r²SCAN single points without a core hole and with each, in VASP, from a semilocal warm-up, 4 runs (216 atoms): 736 to 1,050 s each on 16 vCPUs (AMD EPYC, Intel Xeon).", "HSE06 single point without a core hole, in VASP, from a semilocal warm-up, 4 runs (216 atoms): 2,023 to 2,700 s each on 16 vCPUs (AMD EPYC).", "HSE06 single point with a core hole, in VASP, from a semilocal warm-up, 4 runs (216 atoms): 2,108 to 2,738 s each on 16 vCPUs (AMD EPYC, Intel Xeon).", "PBEsol single points without a core hole and with each, in VASP, from a semilocal warm-up, 4 runs (216 atoms): 291 to 674 s each on 16 vCPUs (AMD EPYC, Intel Xeon).", "PBEsol single point without a core hole, in VASP, from a semilocal warm-up (216 atoms): 126 s on 16 vCPUs (Intel Xeon)."]}